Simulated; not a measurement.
{"formula": "CsSrRhF6", "space_group": "Imma", "property": "spin–orbit splittings at the band edges", "method": {"name": "r²SCAN with spin–orbit coupling", "program": "dft", "known_error": "In our tests on 11 semiconductors with no atom heavier than tellurium, r²SCAN's split-off energies were typically 5% under the measured ones (in Carrier and Wei, arXiv:cond-mat/0403409), while its gaps are usually too narrow, and its spin splittings have had only one test against measurement (Sakano et al., arXiv:1205.3005)."}, "notes": ["The bands, and so the gap, were made self-consistent with spin–orbit coupling, with no atom moved.", "The crystal has an inversion, which with time reversal keeps every level twofold, so no band's spins are split.", "Coordinates of k are in the reciprocal axes of the conventional cell.", "The remaining notes are on the crystal's structure and ground state.", "In our tests on compounds of Rh, Ir, Pd, Pt or Au with oxygen or a halogen, the gap in r²SCAN was typically 30 to 50% narrower than HSE06's, which may itself be too wide."], "caution": "The crystal's structure or ground state is in some doubt; see the notes after the results.", "values": {"r²SCAN_gap_without_the_coupling_eV": 1.5, "r²SCAN_gap_with_the_coupling_eV": 1.47, "valence_top_at": "zone-boundary point k = (0, 0, 1)", "conduction_bottom_at": "Γ", "valence_spin_splitting_meV": 0, "valence_spin_splitting_coefficient_α_eV_Å": 0, "conduction_spin_splitting_meV": 0, "conduction_spin_splitting_coefficient_α_eV_Å": 0}, "structure": {"cell": {"a": 7.442, "b": 8.207, "c": 10.469}, "sites": [["Cs", "4e", 0, 0.25, 0.6013], ["Sr", "4a", 0, 0, 0], ["Rh", "4c", 0.25, 0.25, 0.25], ["F", "4e", 0, 0.25, 0.1815], ["F", "4e", 0, 0.25, 0.8885], ["F", "16j", 0.281, 0.0786, 0.1193]], "relaxed_in": "r²SCAN", "starting_structure": "a calculated one from the Alexandria database"}, "ground_state": {"method": "r²SCAN", "program": "dft", "energy_above_hull_meV_per_atom": 22, "magnetic_order": "none"}, "notes_on_the_results": {"notes": ["Without the coupling, neither edge is a threefold level that lies clear of the other bands, so no split-off energy is given.", "The remaining notes are on the crystal's structure and ground state.", "The crystal's relaxation moved far from the starting structure."]}, "run_times": {"this_property": ["r²SCAN+SOC single point with band energies (18 atoms, 3×3×3 k-mesh, with a search for the band edges over many further k-points): 15 s on 16 vCPUs (Intel Xeon)."]}}